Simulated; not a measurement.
{"formula": "C10H8N2O4", "space_group": "C2/c", "property": "spin–orbit splittings at the band edges", "method": {"name": "r²SCAN with spin–orbit coupling", "program": "dft", "known_error": "In our tests on 11 semiconductors with no atom heavier than tellurium, r²SCAN's split-off energies were typically 5% under the measured ones (in Carrier and Wei, arXiv:cond-mat/0403409), while its gaps are usually too narrow, and its spin splittings have had only one test against measurement (Sakano et al., arXiv:1205.3005)."}, "notes": ["The bands, and so the gap, were made self-consistent with spin–orbit coupling, with no atom moved.", "The crystal has an inversion, which with time reversal keeps every level twofold, so no band's spins are split.", "Coordinates of k are in the reciprocal axes of the conventional cell.", "The remaining notes are on the crystal's structure and ground state.", "In a crystal of molecules, the gap in r²SCAN+rVV10 was typically 35 to 45% narrower than by G₀W₀ in our tests."], "values": {"r²SCAN_gap_without_the_coupling_eV": 2.77, "r²SCAN_gap_with_the_coupling_eV": 2.77, "valence_top_at": "near k = (0.87, 0.04, −0.38)", "conduction_bottom_at": "near k = (0.5, 0, 0.33)", "valence_spin_splitting_meV": 0, "valence_spin_splitting_coefficient_α_eV_Å": 0, "conduction_spin_splitting_meV": 0, "conduction_spin_splitting_coefficient_α_eV_Å": 0}, "structure": {"cell": {"a": 10.263, "b": 11.483, "c": 7.738, "beta": 107.88}, "sites": [["C", "4e", 0, 0.0754, 0.25], ["C", "4e", 0, 0.837, 0.25], ["C", "8f", 0.0775, 0.3917, 0.2904], ["C", "8f", 0.1018, 0.0155, 0.381], ["C", "8f", 0.1022, 0.1049, 0.8817], ["C", "8f", 0.1189, 0.2667, 0.2832], ["H", "8f", 0.1075, 0.4163, 0.4338], ["H", "8f", 0.1314, 0.4478, 0.2216], ["H", "8f", 0.1773, 0.0636, 0.4844], ["H", "8f", 0.1802, 0.153, 0.9827], ["O", "8f", 0.0576, 0.3398, 0.893], ["O", "8f", 0.2321, 0.2277, 0.3036], ["N", "4e", 0, 0.1982, 0.25], ["N", "4e", 0, 0.7106, 0.25]], "relaxed_in": "r²SCAN+rVV10", "starting_structure": "a measured one from the Crystallography Open Database"}, "ground_state": {"method": "r²SCAN+rVV10", "program": "dft", "energy_above_hull_meV_per_atom": 334, "magnetic_order": "none"}, "notes_on_the_results": {"notes": ["Without the coupling, neither edge is a threefold level that lies clear of the other bands, so no split-off energy is given."]}, "run_times": {"this_property": ["r²SCAN single point, 2 runs (48 atoms): 3 s (3×3×3 k-mesh) and 18 s (96 k-points) on 16 vCPUs.", "r²SCAN single point with band energies, 3 runs (48 atoms, 3×3×3 k-mesh): from 12 s (bands at 27 k-points) to 20 s (bands at 70 k-points) on 16 vCPUs (Intel Xeon), summing to 52 s.", "r²SCAN+SOC single point with band energies (48 atoms, 3×3×3 k-mesh, with a search for the band edges over many further k-points): 37 s on 16 vCPUs (Intel Xeon).", "Together these used 29 vCPU-minutes."]}}